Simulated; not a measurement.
{"film": "amorphous Ga–Zn oxide (Ga:Zn = 5:1)", "defect": "two H in an oxygen vacancy", "method": "Plane-wave PAW DFT in our DFT code, at the one k-point (¼, ¼, ¼) and at the film's own fixed lattice. r²SCAN found the structures, with the middle of a smooth cutoff at 330 eV in the searches and then at 540 eV. HSE06, DD-PBE0 and HISS are single points at those structures, at 510 eV. DD-PBE0 has 1/ε∞ = 0.309 of exact exchange, by the film's calculated ε∞, and HISS is a double range-separated hybrid. An even number of electrons was relaxed without spin, and then tested for a lower magnetic state in r²SCAN, but in the hybrids only at saddles with a narrow gap. \"HSE06, relaxed\" is no single point, but has each structure converged again in HSE06. At each charge DFT relaxed starting structures about the site, and for a full shell that stayed there a learned potential proposed more. The lowest form at the site was taken, which needn't be the lowest in the cell. Where hops were searched, it then settled, step by step, into any lower minimum that it reaches with its electrons kept, either over less than 0.2 eV or, if that minimum is no hop away, by a way no higher than its lowest hop. Values are for the settled form unless they say otherwise. At charge 0 only forms with both H on metals were searched, and others may lie lower. At +2, which was searched less widely, the pair is H₂, or one H on metal with a hydroxyl near it. A formation energy has the Fermi level at the conduction edge, counts O from ½O₂ and H from ½H₂ at rest, and has Kumagai and Oba's correction for a charge's images. A level (q/q′) is the Fermi level at which those charges tie. Levels are counted from the same method's conduction edge in the perfect cell, with its atoms at rest, so a negative one is in the gap and a positive one in the band. A hop moves an O or H by over 1.5 Å to another site, or changes what an H is bonded to. It keeps any trapped electrons at every minimum and saddle on its way, and in r²SCAN has a barrier back of at least 0.15 eV. Its barrier is r²SCAN's highest saddle over the start, with no zero-point energy or correction for images. Where it has several, those within 0.1 eV of that one were tested too, and some lower ones, as where its prefactor is large. Its rate adds the waiting time over any of them that lengthens the wait by a quarter or more in some method. An untested one may still be the slowest. A rate is along that one way, and counts no time in any minimum but the start. A hop's end may fall further. A single hop may be undone, so these aren't the activation energies of diffusion. Rates are from harmonic transition-state theory with quantum modes and no thermal expansion, times Skodje and Truhlar's tunnelling factor for a parabolic barrier. A prefactor is one saddle's rate divided by exp(−barrier/kT), so it includes the zero-point energy, which the barrier leaves out. Every method's rate has r²SCAN's prefactor, in which any other mode within 15 cm⁻¹ of zero counts as 15. A site that has no such form, as one that traps nothing, has no value. A hop is a site's lowest of its sort in r²SCAN, even where the defect would sooner ionise. A site has no value where none of that sort was converged, and may have none where its search suggests a lower one, so those that have one needn't be typical. Nor has it one in a method in which the hop is shallow, with a filled level at its start or a counted saddle over the conduction edge or within 0.3 eV of it. Two sites of a cell that give the same values, as where they lead to one form, count once. Each quantity is over the sites that have it in all the methods shown, and a method that lacks over a fifth of its sites isn't shown. Sites are grouped by the metals about the vacant site, the hydroxyl's O or the hydride, and for a level about the O that was taken out.", "film's_making": "The film is modelled by 8 cubic, periodic and stoichiometric cells of 174 atoms, with no surface and no hydrogen of their own. A learned potential cooled each from a melt, at 10 K/ps from 1,900 to 700 K, at no pressure. r²SCAN relaxed the cells to zero pressure, though a cube keeps a shear stress of about 1 GPa, and aged them: it put a vacancy (neutral, and +2) or a proton at each O, or a hydride beside each metal atom, relaxed, undid that and relaxed again, and kept any form that was over 0.04 eV lower with no O–O or metal–metal bond. A wider search can still find lower ones. A sputtered or ALD film isn't made so, and its structure may differ.", "known_errors": {"levels": "At 34 sites r²SCAN's search was repeated with twice the effort and another seed. Of their 60 forms, 49 kept their energy within 0.05 eV. Seven came out lower, by up to 0.4 eV (about 30% of r²SCAN's gap), and four higher, by up to 0.75. Forms in five compositions were relaxed again in cells eight times as large, in r²SCAN at the lower cutoff and with no new search. Some bare vacancies then gave their electrons to the band, and fell by 0.4 to 1.5 eV (30% of r²SCAN's gap or more), so the small cell can hold forms that a film wouldn't. They were all three neutral ones whose filled level lay within 0.3 eV of the conduction edge, three of 13 from there to 0.7, and seven of nine at +1 within 0.6, but none of 13 deeper forms. With electrons kept at the defect, 39 levels moved by 0.05 eV (root mean square; 4% of that gap), and 81 formation energies by 0.06, but 20 others, in which more than five atoms move over 0.5 Å, by 0.18 (15%). At the same structures, 16 r²SCAN levels differed in VASP by 0.04 eV, and 40 formation energies by 0.07 (root mean squares; 3 and 5% of the gap). From each method's conduction edge, 29 levels lay on average 0.57 eV higher in r²SCAN than in the RPA with G₀W₀'s edge, and 0.40 higher in HSE06 (19 and 14% of G₀W₀'s gap). DD-PBE0's and HISS's differed from the RPA's by 2 and 5% of it (root mean squares), though their gaps are 17% wider.", "hops": "At 34 sites r²SCAN's search was repeated with twice the effort and another seed. Of their 50 lowest barriers, 37 stayed within 0.05 eV. The rest moved by a median of 24%, and three several-fold, mostly as the defect began in another form. At the full cutoff and with opposite finite differences, 12 hops' r²SCAN prefactors moved by 0.08 of a decade (root mean square; 20%), but the harmonic approximation itself wasn't tested. Converged again in cells eight times as large, in r²SCAN at the lower cutoff, 61 barriers moved by 0.10 eV (root mean square; 12% of their mean), and most where the defect rearranges the film widely. Nine more had saddles whose filled level lay over r²SCAN's conduction edge or within 0.3 eV of it, and at least four of those ionised. Even with their electrons kept at the defect, the nine fell by 25% on average (17% in HSE06 at those structures), and two by over 75%. At the same structures, 31 r²SCAN barriers differed in VASP by 0.05 eV (root mean square; 6%). Against the RPA at the same structures, 36 barriers of defects with H were on average 12% lower in r²SCAN, and 7 to 8% in HSE06 and DD-PBE0, while HISS's scattered by 12%. For 24 of bare vacancies, the root mean square difference was 5% in HSE06 and DD-PBE0, 10% in r²SCAN and 14% in HISS."}, "lab_check": {"levels": "We found no measured thermodynamic level or formation energy of this defect in an amorphous film, so those and their trends with composition are unchecked. HSE06's gap of amorphous InGaZnO₄ is 21% under measured ones, and DD-PBE0's and HISS's are 8 to 9% over.", "hops": "We found no measured barrier or rate that is known to be this defect's, so these values are unchecked. Models of films' anneals and transistors' drift that were built on like calculations have missed their tests against measurements."}, "density_g/cm³": 5.2, "sites": "8 in 8 cells, each chosen at random, apart from its cell's others", "of_which_are_in_a_lower_form_of_their_cell,_to_which_the_defect_led,_and_needn't_be_typical": 1, "mean_gap_eV": {"r²SCAN": 2.22, "HSE06": 3.43, "DD-PBE0": 4.74, "HISS": 4.4, "HSE06, relaxed": 3.46}, "sites_that_trap_no_further_electrons_in_r²SCAN,_which_alone_searched_them": 0, "other_sites_by_their_stable_charge_at_the_conduction_edge,_before_any_hop": {"r²SCAN": {"+2": 6, "0": 2}, "HSE06": {"0": 7, "+2": 1}, "DD-PBE0": {"0": 8}, "HISS": {"0": 8}, "HSE06, relaxed": {"0": 7, "+2": 1}}, "the level (+2/0) from the conduction edge, in eV": {"sites": 8, "mean": {"r²SCAN": 0.11, "HSE06": -0.12, "DD-PBE0": -0.67, "HISS": -0.51, "HSE06, relaxed": -0.15}, "standard_deviation": {"r²SCAN": 0.23, "HSE06": 0.24, "DD-PBE0": 0.25, "HISS": 0.26, "HSE06, relaxed": 0.24}, "least": {"r²SCAN": -0.28, "HSE06": -0.53, "DD-PBE0": -1.08, "HISS": -0.94, "HSE06, relaxed": -0.55}, "most": {"r²SCAN": 0.47, "HSE06": 0.28, "DD-PBE0": -0.25, "HISS": -0.03, "HSE06, relaxed": 0.24}}, "the level (+2/0) from the conduction edge once each charge has made the most downhill of its lowest few hops, if any, in eV": {"sites": 8, "mean": {"r²SCAN": -0.02, "HSE06": -0.26, "DD-PBE0": -0.8, "HISS": -0.64, "HSE06, relaxed": -0.28}, "standard_deviation": {"r²SCAN": 0.29, "HSE06": 0.31, "DD-PBE0": 0.3, "HISS": 0.3, "HSE06, relaxed": 0.31}, "least": {"r²SCAN": -0.63, "HSE06": -0.89, "DD-PBE0": -1.42, "HISS": -1.26, "HSE06, relaxed": -0.91}, "most": {"r²SCAN": 0.23, "HSE06": 0.0, "DD-PBE0": -0.54, "HISS": -0.35, "HSE06, relaxed": -0.02}}, "the formation energy at charge +2, in eV": {"sites": 8, "mean": {"r²SCAN": 3.94, "HSE06": 4.31, "DD-PBE0": 5.42, "HISS": 5.26, "HSE06, relaxed": 4.35}, "standard_deviation": {"r²SCAN": 0.57, "HSE06": 0.6, "DD-PBE0": 0.63, "HISS": 0.68, "HSE06, relaxed": 0.59}, "least": {"r²SCAN": 2.87, "HSE06": 3.2, "DD-PBE0": 4.23, "HISS": 3.96, "HSE06, relaxed": 3.24}, "most": {"r²SCAN": 4.71, "HSE06": 5.11, "DD-PBE0": 6.26, "HISS": 6.19, "HSE06, relaxed": 5.14}}, "the formation energy at charge 0, in eV": {"sites": 8, "mean": {"r²SCAN": 4.15, "HSE06": 4.06, "DD-PBE0": 4.09, "HISS": 4.24, "HSE06, relaxed": 4.06}, "standard_deviation": {"r²SCAN": 0.63, "HSE06": 0.64, "DD-PBE0": 0.66, "HISS": 0.71, "HSE06, relaxed": 0.63}, "least": {"r²SCAN": 2.97, "HSE06": 2.85, "DD-PBE0": 2.82, "HISS": 2.85, "HSE06, relaxed": 2.85}, "most": {"r²SCAN": 5.13, "HSE06": 5.03, "DD-PBE0": 5.07, "HISS": 5.26, "HSE06, relaxed": 5.02}}, "the energy of filling the same site's vacancy from H₂, from charge 0 to 0, for each H and with electrons at the conduction edge, in eV": {"sites": 7, "mean": {"r²SCAN": 0.19, "HSE06": 0.25, "DD-PBE0": 0.23, "HISS": 0.21, "HSE06, relaxed": 0.25}, "standard_deviation": {"r²SCAN": 0.3, "HSE06": 0.3, "DD-PBE0": 0.31, "HISS": 0.33, "HSE06, relaxed": 0.3}, "least": {"r²SCAN": -0.16, "HSE06": -0.1, "DD-PBE0": -0.14, "HISS": -0.2, "HSE06, relaxed": -0.1}, "most": {"r²SCAN": 0.73, "HSE06": 0.79, "DD-PBE0": 0.78, "HISS": 0.78, "HSE06, relaxed": 0.79}}, "the energy of filling the same site's vacancy from H₂, from charge +2 to 0, for each H and with electrons at the conduction edge, in eV": {"sites": 6, "mean": {"r²SCAN": -0.15, "HSE06": -0.35, "DD-PBE0": -0.92, "HISS": -0.78, "HSE06, relaxed": -0.38}, "standard_deviation": {"r²SCAN": 0.28, "HSE06": 0.31, "DD-PBE0": 0.34, "HISS": 0.39, "HSE06, relaxed": 0.31}, "least": {"r²SCAN": -0.43, "HSE06": -0.69, "DD-PBE0": -1.3, "HISS": -1.23, "HSE06, relaxed": -0.71}, "most": {"r²SCAN": 0.36, "HSE06": 0.19, "DD-PBE0": -0.32, "HISS": -0.1, "HSE06, relaxed": 0.17}}, "the barrier of the lowest hop found at charge 0 (H moves among the metals), in eV": {"sites": 8, "mean": {"r²SCAN": 0.9, "HSE06": 0.9, "DD-PBE0": 0.91, "HISS": 0.94, "HSE06, relaxed": 0.9}, "standard_deviation": {"r²SCAN": 0.29, "HSE06": 0.28, "DD-PBE0": 0.28, "HISS": 0.3, "HSE06, relaxed": 0.28}, "least": {"r²SCAN": 0.49, "HSE06": 0.48, "DD-PBE0": 0.48, "HISS": 0.47, "HSE06, relaxed": 0.49}, "most": {"r²SCAN": 1.2, "HSE06": 1.21, "DD-PBE0": 1.25, "HISS": 1.32, "HSE06, relaxed": 1.21}}, "log10 of the rate per second of the lowest hop found at charge 0 (H moves among the metals), at 100 °C": {"sites": 8, "mean": {"r²SCAN": 0.8, "HSE06": 0.9, "DD-PBE0": 0.7, "HISS": 0.3, "HSE06, relaxed": 0.8}, "standard_deviation": {"r²SCAN": 4.1, "HSE06": 4.0, "DD-PBE0": 3.9, "HISS": 3.9, "HSE06, relaxed": 4.0}}, "log10 of the rate per second of the lowest hop found at charge 0 (H moves among the metals), at 250 °C": {"sites": 8, "mean": {"r²SCAN": 4.3, "HSE06": 4.3, "DD-PBE0": 4.2, "HISS": 3.9, "HSE06, relaxed": 4.3}, "standard_deviation": {"r²SCAN": 3.0, "HSE06": 2.9, "DD-PBE0": 2.8, "HISS": 2.8, "HSE06, relaxed": 2.9}}, "log10 of the rate per second of the lowest hop found at charge 0 (H moves among the metals), at 400 °C": {"sites": 8, "mean": {"r²SCAN": 6.2, "HSE06": 6.2, "DD-PBE0": 6.1, "HISS": 5.9, "HSE06, relaxed": 6.2}, "standard_deviation": {"r²SCAN": 2.4, "HSE06": 2.3, "DD-PBE0": 2.2, "HISS": 2.2, "HSE06, relaxed": 2.3}}, "the barrier of the lowest hop found at charge 0 (from two H on metals to one H on metal and a hydroxyl), in eV": {"sites": 8, "mean": {"r²SCAN": 1.43, "HSE06": 1.47, "DD-PBE0": 1.54, "HISS": 1.65, "HSE06, relaxed": 1.47}, "standard_deviation": {"r²SCAN": 0.28, "HSE06": 0.28, "DD-PBE0": 0.29, "HISS": 0.32, "HSE06, relaxed": 0.29}, "least": {"r²SCAN": 1.07, "HSE06": 1.07, "DD-PBE0": 1.12, "HISS": 1.24, "HSE06, relaxed": 1.07}, "most": {"r²SCAN": 1.96, "HSE06": 2.0, "DD-PBE0": 2.08, "HISS": 2.27, "HSE06, relaxed": 2.01}}, "log10 of the rate per second of the lowest hop found at charge 0 (from two H on metals to one H on metal and a hydroxyl), at 100 °C": {"sites": 8, "mean": {"r²SCAN": -4.9, "HSE06": -5.4, "DD-PBE0": -6.3, "HISS": -7.8, "HSE06, relaxed": -5.4}, "standard_deviation": {"r²SCAN": 3.9, "HSE06": 3.8, "DD-PBE0": 3.8, "HISS": 4.1, "HSE06, relaxed": 3.9}}, "log10 of the rate per second of the lowest hop found at charge 0 (from two H on metals to one H on metal and a hydroxyl), at 250 °C": {"sites": 8, "mean": {"r²SCAN": 0.3, "HSE06": -0.1, "DD-PBE0": -0.7, "HISS": -1.8, "HSE06, relaxed": -0.1}, "standard_deviation": {"r²SCAN": 2.8, "HSE06": 2.7, "DD-PBE0": 2.7, "HISS": 3.0, "HSE06, relaxed": 2.8}}, "log10 of the rate per second of the lowest hop found at charge 0 (from two H on metals to one H on metal and a hydroxyl), at 400 °C": {"sites": 8, "mean": {"r²SCAN": 3.2, "HSE06": 2.9, "DD-PBE0": 2.4, "HISS": 1.6, "HSE06, relaxed": 2.9}, "standard_deviation": {"r²SCAN": 2.2, "HSE06": 2.1, "DD-PBE0": 2.1, "HISS": 2.3, "HSE06, relaxed": 2.2}}, "the barrier of the lowest hop found at charge 0 (from two H on metals to H₂), in eV": {"sites": 7, "mean": {"r²SCAN": 1.33, "HSE06": 1.41, "DD-PBE0": 1.49, "HISS": 1.62, "HSE06, relaxed": 1.41}, "standard_deviation": {"r²SCAN": 0.22, "HSE06": 0.22, "DD-PBE0": 0.24, "HISS": 0.27, "HSE06, relaxed": 0.22}, "least": {"r²SCAN": 1.03, "HSE06": 1.05, "DD-PBE0": 1.07, "HISS": 1.11, "HSE06, relaxed": 1.05}, "most": {"r²SCAN": 1.71, "HSE06": 1.76, "DD-PBE0": 1.85, "HISS": 1.98, "HSE06, relaxed": 1.77}}, "log10 of the rate per second of the lowest hop found at charge 0 (from two H on metals to H₂), at 100 °C": {"sites": 7, "mean": {"r²SCAN": -3.9, "HSE06": -5.0, "DD-PBE0": -6.1, "HISS": -7.8, "HSE06, relaxed": -5.0}, "standard_deviation": {"r²SCAN": 3.0, "HSE06": 3.0, "DD-PBE0": 3.1, "HISS": 3.4, "HSE06, relaxed": 3.0}}, "log10 of the rate per second of the lowest hop found at charge 0 (from two H on metals to H₂), at 250 °C": {"sites": 7, "mean": {"r²SCAN": 0.9, "HSE06": 0.2, "DD-PBE0": -0.6, "HISS": -1.8, "HSE06, relaxed": 0.2}, "standard_deviation": {"r²SCAN": 2.2, "HSE06": 2.1, "DD-PBE0": 2.2, "HISS": 2.4, "HSE06, relaxed": 2.1}}, "log10 of the rate per second of the lowest hop found at charge 0 (from two H on metals to H₂), at 400 °C": {"sites": 7, "mean": {"r²SCAN": 3.7, "HSE06": 3.1, "DD-PBE0": 2.5, "HISS": 1.5, "HSE06, relaxed": 3.1}, "standard_deviation": {"r²SCAN": 1.7, "HSE06": 1.6, "DD-PBE0": 1.7, "HISS": 1.8, "HSE06, relaxed": 1.6}}}